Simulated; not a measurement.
{"formula": "ZrS3", "space_group": "P2_1/m", "property": "a first look at the phonon spectrum and its stability", "method": {"name": "harmonic phonons in a learned potential, starting from the crystal as relaxed in r²SCAN+rVV10", "program": "the learned potential PET-MAD", "settings": {"potential": "PET-MAD"}, "run_in": "PET-MAD", "by_quantity": ["standard entropy: PET-MAD, harmonic, on a structure that the potential relaxed and DFT didn't, at 298 K", "heat capacity: PET-MAD, harmonic, at constant volume, on a structure that the potential relaxed and DFT didn't, at 298 K", "highest phonon at Γ without LO–TO splitting: PET-MAD, harmonic, on a structure that the potential relaxed and DFT didn't"], "in_general": "The potential, and not DFT, relaxes the crystal. Force constants come from moving each atom in a supercell. A potential has no electric fields or spins, so the LO–TO splitting is missing. In PET-MAD, 14 of 217 non-magnetic crystals known at room temperature have imaginary modes, and nine in ten of the stable ones' entropies lie within 8% of measured ones (CRC Handbook; Robie and Hemingway, 1995). The potential gives the forces, and no DFT is run. Our own scripts relax the crystal, and find the force constants and frequencies at the calculated wavevectors. phonopy interpolates, and the scripts sum over its modes.", "caveats": ["The potential has no electric fields, so a polar insulator's LO–TO splitting is missing, and the top of its spectrum may be too low. PET-MAD learned no dispersion forces, so the low modes that move whole layers, chains or molecules are unsure."]}, "notes": ["Harmonic phonons in the learned potential PET-MAD, which learned r²SCAN, from moving each atom in a supercell at least 17 Å across. The potential itself relaxed the crystal, to 21.79 Å³ per atom, and every value here is for that structure, which DFT didn't relax. The potential has no electric fields, so a polar insulator's LO–TO splitting is missing, and the top of its spectrum may be too low. PET-MAD learned no dispersion forces, so the low modes that move whole layers, chains or molecules are unsure.", "Dispersion: every mode's frequency in cm⁻¹ along three lines from Γ, in the reciprocal axes of the conventional cell, up to the wave that doubles the primitive cell. A point with * is interpolated."], "caution": "Some of these results are doubtful; see the notes after them.", "structure": {"cell": {"a": 5.147, "b": 3.637, "c": 9.014, "beta": 97.38}, "sites": [["Zr", "2e", 0.2153, 0.25, 0.3453], ["S", "2e", 0.0274, 0.25, 0.8285], ["S", "2e", 0.626, 0.25, 0.8317], ["S", "2e", 0.7375, 0.25, 0.4456]], "relaxed_in": "r²SCAN+rVV10", "starting_structure": "a calculated one from the Materials Project"}, "values": {"has_no_imaginary_phonon_by_a_learned_potential": true, "lowest_optical_phonon_at_Γ_(negative_if_imaginary)_by_a_learned_potential_in_cm⁻¹": 78, "highest_phonon_at_Γ_without_the_LO_shift_by_a_learned_potential_in_cm⁻¹": 539, "lowest_phonon_among_the_waves_that_double_the_cell_(negative_if_imaginary)_by_a_learned_potential_in_cm⁻¹": 15, "most_imaginary_phonon_(negative_or_0_if_there_is_none)_by_a_learned_potential_in_cm⁻¹": 0, "top_of_the_phonon_spectrum_by_a_learned_potential_in_cm⁻¹": 540, "mean_phonon_frequency_by_a_learned_potential_in_cm⁻¹": 233, "ratio_of_the_lowest_phonon_gap's_upper_edge_to_its_lower_(1_if_there_is_no_gap)_by_a_learned_potential": 1.5, "zero-point_energy_by_a_learned_potential_in_meV_per_atom": 43.3, "vibrational_entropy_at_298_K_by_a_learned_potential_in_J/(K·mol_of_atoms)": 26.9, "harmonic_heat_capacity_at_298_K_by_a_learned_potential_in_J/(K·mol_of_atoms)": 22.1}, "notes_on_the_results": {"notes": ["Stability: no mode is imaginary at the wavevectors that were calculated, and the interpolation finds none between them, though it can miss a weak instability to a uniform strain.", "At Γ the optical modes are at 78, 92, 109, 122, 140, 152, 153, 214, 223, 230, 240, 246, 260, 269, 270, 276, 305, 309, 339, 536 and 539 cm⁻¹. The whole spectrum's top is 540 cm⁻¹.", "On the zone's boundary, where a wave doubles the cell, the lowest mode at each point is 15 cm⁻¹ at q = (0, 0, 1/2), 74 cm⁻¹ at q = (1/2, 0, 0), 74 cm⁻¹ at q = (1/2, 0, 1/2), 91 cm⁻¹ at q = (0, 1/2, 1/2), 91 cm⁻¹ at q = (0, 1/2, 0), 112 cm⁻¹ at q = (1/2, 1/2, 0) and 112 cm⁻¹ at q = (1/2, 1/2, 1/2). The softest has 50% of its kinetic energy on S and 50% on Zr, and moves the atoms mostly along a. Here q is in the reciprocal axes of the conventional cell.", "Branches, with each element's share of their kinetic energy: 22 from 0 to 348 cm⁻¹ (73% S, 27% Zr); 2 from 520 to 540 cm⁻¹ (99% S). The gap between them is 172 cm⁻¹ wide, and the frequency of its upper edge is 1.50 times that of its lower edge.", "The mean frequency is 233 cm⁻¹. By element it is 180 for Zr and 250 for S. At 298 K the root-mean-square displacement along one axis, averaged over all directions, is 0.088 Å for Zr and 0.104 Å for S. No displacement here counts as a value, and each may be far off, since they rest on a mode that is too near zero beside the calculation's noise.", "The zero-point energy is 43.3 meV per atom, and the vibrational free energy, with it, is 3 meV per atom at 298 K, −109 at 600 K and −316 at 1000 K. At 298 K the entropy is 26.9 and the heat capacity at constant volume 22.1 J/(K·mol of atoms), which is 89% of 3R. These leave out anharmonicity, thermal expansion and any part of the electrons or spins.", "Along (ζ, 0, 0), ζ = 0: 0 (×3), 78, 92, 109, 122, 140, 152, 153, 214, 223, 230, 240, 246, 260, 269, 270, 276, 305, 309, 339, 536, 539; ζ = 1/8*: 17, 24, 34, 87, 92, 114, 125, 138, 154, 155, 214, 223, 234, 240, 246, 262, 268, 269, 283, 303, 305, 339, 537, 539; ζ = 1/4*: 38, 45, 65, 90, 105, 124, 131, 136, 159, 160, 214, 221, 240, 241, 246, 263, 267, 270, 293, 298, 307, 338, 537, 539; ζ = 3/8*: 59, 61, 82, 85, 120, 128, 136, 141, 165, 166, 216, 220, 239, 243, 247, 260, 265, 271, 289, 304, 314, 334, 535, 538; ζ = 1/2: 74, 75, 76, 79, 127, 128, 141, 143, 168, 168, 217, 218, 240, 241, 252, 253, 264, 269, 296, 297, 324, 326, 533, 537.", "Along (0, ζ, 0), ζ = 0: as above; ζ = 1/8*: 25, 43, 71, 81, 107, 111, 115, 135, 163, 171, 224, 229, 237, 245, 257, 265, 270, 275, 279, 302, 308, 331, 535, 538; ζ = 1/4: 61, 69, 85, 103, 112, 115, 139, 147, 187, 199, 238, 238, 243, 247, 247, 257, 268, 279, 290, 302, 318, 321, 533, 533; ζ = 3/8*: 89, 89, 93, 106, 117, 121, 167, 168, 208, 220, 232, 237, 242, 243, 252, 256, 271, 283, 287, 295, 312, 322, 528, 531; ζ = 1/2: 91 (×2), 112 (×2), 124 (×2), 171 (×2), 220 (×2), 230 (×2), 248 (×2), 256 (×2), 283 (×2), 285 (×2), 313 (×2), 529 (×2).", "Along (0, 0, ζ), ζ = 0: as above; ζ = 1/8*: 5, 8, 13, 77, 92, 109, 122, 139, 152, 153, 214, 223, 230, 240, 246, 260, 268, 271, 276, 305, 309, 340, 536, 539; ζ = 1/4*: 10, 15, 24, 76, 90, 111, 121, 137, 152, 153, 215, 222, 230, 240, 246, 260, 268, 274, 277, 304, 309, 343, 536, 538; ζ = 3/8*: 13, 20, 31, 75, 89, 112, 121, 134, 152, 153, 216, 222, 230, 240, 246, 260, 268, 275, 278, 304, 309, 346, 535, 537; ζ = 1/2: 15, 22, 34, 74, 89, 113, 120, 133, 152, 153, 216, 221, 230, 240, 246, 260, 268, 275, 278, 304, 309, 348, 535, 537."]}, "run_times": {"this_calculation": ["The learned potential PET-MAD, relaxation, and finite-displacement phonons in a supercell (256 atoms, 48 displacements): 51 s on 4 vCPUs (AMD EPYC).", "phonopy, phonon spectrum and thermal properties from given force constants (8 atoms): 2 s on 4 vCPUs (AMD EPYC).", "phonopy, phonon dispersion from given force constants (8 atoms): 2 s on 4 vCPUs (AMD EPYC).", "Together these used 3.7 vCPU-minutes."]}}